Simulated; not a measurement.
{"formula": "YSc2ZrN4", "space_group": "R3m", "property": "relaxed structure and formation energy", "method": {"name": "r²SCAN", "program": "dft", "known_error": "On compounds other than oxides and halides in our tests, it missed measured formation enthalpies by 0.06 eV per atom and volumes by 1.6% on average. Its competing phases and elements may have used any of our builds. Put on one zero, their energies agreed within 0.13 meV per atom in nine of ten, but about one magnetic run in fifty ended in another state."}, "notes": ["A learned potential took the relaxation's first steps, and DFT finished it. No distortion of lower symmetry was looked for, except any that an order of spins or orbitals brings, so the crystal may be unstable against one.", "The hull is built from a list of measured and predicted phases of these elements, in the same method. Most of those were relaxed by a learned potential and then loosely by DFT, which in a few left the potential's cell as it was.", "In our tests the cohesive energies of 22 transition metals missed by 0.4 eV per atom on average, and a compound carries its elements' errors in proportion.", "The states at the Fermi level are averaged over about 0.1 eV.", "A label such as Sc1 counts that element's sites, in the structure's order.", "Our list of phases has no other structure of this formula, so none was compared."], "structure": {"cell": {"a": 3.259, "c": 32.075}, "sites": [["Y", "3a", 0, 0, 0], ["Sc", "3a", 0, 0, 0.2489], ["Sc", "3a", 0, 0, 0.5029], ["Zr", "3a", 0, 0, 0.754], ["N", "3a", 0, 0, 0.1276], ["N", "3a", 0, 0, 0.3809], ["N", "3a", 0, 0, 0.6221], ["N", "3a", 0, 0, 0.8749]], "relaxed_in": "r²SCAN", "before_relaxation": {"source": "a calculated one, made by putting other elements into a structure from the Materials Project or the Crystallography Open Database and relaxing it with the learned potential PET-OMat", "space_group": "R3m", "cell": {"a": 3.266, "c": 32.207}, "sites": [["Y", "3a", 0, 0, 0], ["Sc", "3a", 0, 0, 0.2491], ["Sc", "3a", 0, 0, 0.503], ["Zr", "3a", 0, 0, 0.7539], ["N", "3a", 0, 0, 0.1275], ["N", "3a", 0, 0, 0.3809], ["N", "3a", 0, 0, 0.6223], ["N", "3a", 0, 0, 0.875]]}}, "values": {"formation_energy_eV_per_atom": -2.063, "energy_above_hull_meV_per_atom": 38, "cohesive_energy_eV_per_atom": 6.69, "band_gap_eV": 0.0, "states_at_fermi_level_per_eV_per_atom": 0.15, "unenhanced_sommerfeld_coefficient_mJ_per_K2_per_mol_of_atoms": 0.35, "density_g_per_cm3": 5.5, "volume_Å3_per_atom": 12.3, "magnetic_order": "none", "dimensions_of_bonding": 3, "is_polar": true, "nearest_neighbours_Å": {"Sc–N": 2.25, "Zr–N": 2.27, "Y–N": 2.36}, "neighbours": {"Y": "6 N (3 at 2.36 and 3 at 2.42 Å), 6 Y at 3.26 Å, 3 Sc at 3.30 Å and 3 Zr at 3.37 Å [YN₆ octahedron, angles 85 to 94°]", "Sc1": "6 N (3 at 2.28 and 3 at 2.29 Å), 9 Sc (3 at 3.16 and 6 at 3.26 Å) and 3 Y at 3.30 Å [ScN₆ octahedron]", "Sc2": "6 N (3 at 2.25 and 3 at 2.31 Å), 9 Sc (3 at 3.16 and 6 at 3.26 Å) and 3 Zr at 3.24 Å [ScN₆ octahedron]", "Zr": "6 N (3 at 2.27 and 3 at 2.28 Å), 3 Sc at 3.24 Å, 6 Zr at 3.26 Å and 3 Y at 3.37 Å [ZrN₆ octahedron]", "N1": "3 Zr at 2.28 Å and 3 Sc at 2.31 Å", "N2": "3 Zr at 2.27 Å and 3 Y at 2.42 Å", "N3": "3 Sc at 2.28 Å and 3 Y at 2.36 Å", "N4": "6 Sc (3 at 2.25 and 3 at 2.29 Å)"}, "lowest_mixture_of_other_formulas": [{"formula": "Sc3ZrN4", "space_group": "Cmmm", "share_of_atoms": 0.4, "formation_energy_eV_per_atom": -2.163, "structure_is_from": "Alexandria"}, {"formula": "Sc2ZrN3", "space_group": "Immm", "share_of_atoms": 0.3, "formation_energy_eV_per_atom": -2.145, "structure_is_from": "Alexandria"}, {"formula": "Y5ZrN6", "space_group": "C2/m", "share_of_atoms": 0.3, "formation_energy_eV_per_atom": -1.976, "structure_is_from": "Alexandria"}], "energy_above_that_mixture_meV_per_atom": 38}, "notes_on_the_results": {"notes": ["Through its 6 N, Y shares edges with 6 Y, 3 Sc and 3 Zr, and corners with 3 Sc and 3 Zr. Through its 6 N, Sc1 shares edges with 3 Y and 9 Sc, and corners with 3 Y and 3 Sc (Sc–N–Sc 179°). Through its 6 N, Sc2 shares edges with 9 Sc and 3 Zr, and corners with 3 Sc (Sc–N–Sc 179°) and 3 Zr. Through its 6 N, Zr shares edges with 3 Y, 3 Sc and 6 Zr, and corners with 3 Y and 3 Sc.", "The formation energy is relative to hcp Y (ferromagnetic in r²SCAN, unlike the real metal; the moments lower that metal by about 40 meV per Y atom), hcp Sc (ferromagnetic in r²SCAN, unlike the real metal; the moments lower that metal by about 40 meV per Sc atom), ω-Zr (lower in r²SCAN than its usual form) and N₂ molecules.", "No lower state came from starting with parallel spins."]}, "run_times": {"relaxation_and_ground_state": ["r²SCAN single point, 5 runs (8 atoms): from 6 s (98 k-points, spin-polarised) to 23 s (432 k-points, light settings) on 4 vCPUs, summing to 65 s.", "r²SCAN relaxation (8 atoms, 432 k-points, 6 steps): 36 s on 4 vCPUs (Intel Xeon Platinum 8375C).", "r²SCAN single point with band energies (8 atoms, 432 k-points, bands at 208 k-points): 12 s on 4 vCPUs (AMD EPYC 9R45).", "Together these used 7.5 vCPU-minutes."]}}